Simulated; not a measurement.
{"formula": "La3RhSi3", "space_group": "C2/m", "property": "altermagnetism and spin splitting", "method": {"name": "r²SCAN", "program": "dft", "known_error": "Its classing of a given order agreed with a second analysis for all 137 antiferromagnets in our tests, so it is as sure as the calculated order and structure."}, "notes": ["The remaining notes are on the crystal's structure and ground state.", "r²SCAN can give a metal moments that are too large, or that the real one lacks, and can choose the wrong order."], "structure": {"cell": {"a": 11.589, "b": 4.357, "c": 14.115, "beta": 111.16}, "sites": [["La", "4i", 0.0198, 0, 0.382], ["La", "4i", 0.1062, 0, 0.9201], ["La", "4i", 0.2444, 0, 0.2249], ["Rh", "4i", 0.2624, 0, 0.5821], ["Si", "4i", 0.3415, 0, 0.4495], ["Si", "4i", 0.4032, 0, 0.9245], ["Si", "4i", 0.4414, 0, 0.7586]], "relaxed_in": "r²SCAN", "starting_structure": "a calculated one from the Open Quantum Materials Database"}, "values": {"is_altermagnet": false, "largest_spin_moment_within_a_sphere_μB": 0.19}, "ground_state": {"method": "r²SCAN", "program": "dft", "energy_above_hull_meV_per_atom": 47, "magnetic_order": "antiferromagnetic"}, "notes_on_the_results": {"notes": ["In the calculated order, spins are parallel out to 3.81 Å, and opposed in all of the La2–La3 pairs at 3.83 Å and in all of the La2–La2 pairs at 3.89 Å. An element's sites are numbered as they come in the structure. The real crystal's pattern can be another.", "It isn't an altermagnet, since a translation takes one spin's atoms to the other's, which makes the two spins' bands the same at every k-point. None of the orders that were searched is one."]}}